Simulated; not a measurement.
{"formula": "Na3Tl3PdBr8", "space_group": "C2/m", "property": "Bader charges", "method": {"name": "r²SCAN+rVV10, with Bader's analysis of the density", "program": "our DFT code", "known_error": "In our tests on over 100 crystals, our DFT code's and VASP's mean charges of an element differed by 0.01 e in the median, and by about 0.3 e at most, in perchlorates, where our DFT code's match a calculation with all the electrons."}, "notes": ["Sites are numbered by element in the order of the structure's list, and are given only where an element's atoms differ by 0.05 e or more.", "A Bader charge is not an oxidation state: in a salt it's usually smaller, and in an alloy it also counts how the atoms share the space.", "Our own script averages the atoms' charges, and gives any maximum of the density on a bond between two like atoms of a non-metal or metalloid to those atoms.", "The values leave out spin–orbit coupling.", "The remaining notes are on the crystal's structure and ground state.", "In our tests on compounds of Rh, Ir, Pd, Pt or Au with oxygen or a halogen, the gap in r²SCAN+rVV10 was typically 30 to 50% narrower than HSE06's, which may itself be too wide."], "structure": {"cell": {"a": 14.965, "b": 8.195, "c": 9.066, "beta": 123.8}, "sites": [["Na", "2a", 0, 0, 0], ["Na", "4e", 0.25, 0.25, 0], ["Tl", "2d", 0, 0.5, 0.5], ["Tl", "4f", 0.25, 0.25, 0.5], ["Pd", "2b", 0, 0.5, 0], ["Br", "4i", 0.1964, 0, 0.7255], ["Br", "4i", 0.237, 0, 0.2119], ["Br", "8j", 0.0122, 0.287, 0.82]], "relaxed_in": "r²SCAN+rVV10", "starting_structure": "a calculated one from the Alexandria database"}, "values": {"mean_charges_e": {"Na": 0.87, "Tl": 0.68, "Pd": 0.49, "Br": -0.64}, "charges_of_unlike_sites_e": {"Br1": -0.76, "Br2": -0.76, "Br3": -0.52}, "mean_basin_volumes_Å3": {"Na": 9.6, "Tl": 32.4, "Pd": 20.5, "Br": 38.8}}, "ground_state": {"method": "r²SCAN+rVV10", "program": "our DFT code", "energy_above_hull_meV_per_atom": 64, "magnetic_order": "none"}, "run_times": {"this_property": ["Our DFT code, r²SCAN+rVV10 single point with Bader charges (15 atoms, 96 k-points): 16 s on 16 vCPUs (Intel Xeon)."]}}